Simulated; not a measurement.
{"subject": "A step of wet etching: the Si–N bond of Si(OSiH₃)₃–NHSiH₃, attacked in water by two HF, with 3 further water molecules", "context": "The cluster is a free molecule that stands for one site of silicon oxynitride, with no lattice to hold it. The etchant is met in concentrated HF. Clusters and etchants are crossed systematically, so this needn't be a workable etch, and one step's rate isn't a film's etch rate.", "cluster_smiles": "[SiH3]O[Si:1](O[SiH3])(O[SiH3])[NH:2][SiH3]", "etchant_smiles": "[FH:3].F", "numbered_atoms": "1 is the centre, 2 leaves it, and 3 or an atom like it attacks. Protons on N, O, S and halogens are free to move, so the names are of the starting forms.", "total_charge": 0, "method": {"search": "A learned potential (OrbMol-v2), with a correction for the solvent that we fitted to DFT, searched at random for the complexes, intermediates and saddles, with protons passing directly or by way of the other molecules. It kept only paths on which the named etchant breaks the named bond, though a water may bind the centre too, and which leave the cluster's other bonds whole. So an attack by another of the molecules, on another bond or on a capping group may be faster. Most of that search ran on a quicker network that we taught to copy the potential, which then refined the lowest. All structures are closed shells, so no path by way of radicals, or of the solid's own electrons and holes, was searched.", "structures_and_vibrations": "B3LYP-D4 in PySCF, in a C-PCM continuum of water with SMD's radii (but at least 2 Å for metals), then converged the lowest candidates, followed each saddle downhill to both its ends by relaxations in short steps, and gave the vibrations, by differences of its forces. Its basis is def2-SVP on H to F, and def2-TZVP on heavier atoms without the main groups' f functions, with diffuse functions on N, chalcogens and halogens. Every structure, vibration and energy here is from DFT or beyond. ", "energies": "Final energies are single points by PySCF, in the def2-TZVPD basis with density fitting, in SMD's continuum of water at 25 °C, with SMD18's radii for Br and I and at least 2 Å for each metal. Elements past Kr have def2's scalar-relativistic core potentials, and there is no other relativity, no spin–orbit coupling and no counterpoise correction. The second continuum is C-PCM, with 1.2 times the van der Waals radii (1.32 Å for H, and at least 2.4 Å for metals) and no surface tensions. The values in a vacuum are on the same structures. There most ions with two or more negative charges don't bind their last electrons, which only the basis holds in. CCSD(T) is a composite estimate of its basis limit in a vacuum, with ωB97M-V's solvation energy added: Hartree–Fock in quadruple zeta, MP2's correlation extrapolated from triple and quadruple zeta (both by PySCF), and Psi4's DLPNO-CCSD(T) less its local MP2 in triple zeta, with its normal cut-offs, but for a tight one on pairs and looser ones on triples. The bases are jun-cc-pV(n+d)Z for H, B to F and Al to Cl, cc-pwCVnZ for the d block, and aug-cc-pwCVnZ less its highest diffuse shell for the heavier p block, with core potentials from Cu on. The d block's outer cores and the heavier p block's d shells are correlated, and other cores are frozen. On 14 small reactions of ours, the local approximation was 0.014 eV (0.6% of their mean size) from canonical CCSD(T) on average, and at most 0.04 eV (3%), and bound every complex a little too weakly.", "charges_and_bond_orders": "Charges, Wiberg's bond orders (both in intrinsic atomic orbitals) and frontier levels are ωB97M-V's in SMD. Atoms are numbered by their lines in that point's own structure, and angles are in degrees.", "free_energies": "A free energy adds to each method's energy the zero-point and thermal terms of a rigid rotor and harmonic oscillator, with Grimme's free-rotor entropy for soft modes, at 1 mol/L. Each state is the lowest arrangement that was found for it, with no symmetry number or entropy of conformers, so values are for one bond. Changes of conformer and of hydrogen bonds, the moves of protons away from an intermediate's centre or within the reactants' and products' complexes, and a metal's uptake of water are all taken to be fast.", "barriers_and_rates": "The barrier is the largest rise in free energy along the path, from the separate reactants, their complex, or any intermediate that is reached before that rise's top. B3LYP-D4, with estimated thermal terms, judges which minima off the path are so reached. But where such a minimum seemed deep enough to raise the barrier, and its way in lay within about 30 kJ/mol of that top, ωB97M-V at 25 °C settles it for all methods. Every method's barrier is along the path that is lowest by ωB97M-V, which needn't be its own lowest. Rates are Eyring's, with no tunnelling or recrossing. The continuum is that of pure water at 25 °C at every temperature, which is a rough stand-in for a hot or concentrated bath, and its own entropy is counted in the energy. Bringing molecules together costs a gas's entropy here, so a barrier from the separate reactants probably grows too fast with temperature, by roughly 15 kJ/mol in 100 K, and these rates give no reliable activation energy."}, "known_errors": "These calculations missed their check against measurements, in every method. On 31 measured rates of molecules in water, ωB97M-V's barriers are 13 kJ/mol (17%) off on average, which is over a hundredfold in rate. It orders 49 of 53 clearly different pairs of molecules' rates rightly, but its differences are about as far off as the measured ones are large. Against 19 etch rates of Si, Ge and their compounds, each taken as one site's barrier, it's 27 kJ/mol (30%) off, and orders only 16 of 21 clear pairs rightly, so it doesn't predict selectivities. Its 22 activation energies are 30 kJ/mol (51%) too low on average. No molecule tested an oxidation, fluoride's attack on Si, or any bond of Si or Ge but Si–O, and nothing tested HfO₂, ZrO₂, a low-k film or any III–V compound but AlN. For Si–N bonds, ωB97M-V's barriers are 38 kJ/mol (40%) too low on average against six etch rates of silicon nitride, and they wrongly make it faster than silica in dilute HF. In our own tests, three new searches in place of the one, with an earlier and less thorough way of following them up, moved 102 barriers by 4 kJ/mol (6%) on average, 13 of them by over 10, and by at most 26. Converging and vibrating the structures again in a triple-zeta basis on every atom moved 21 smaller cases' barriers by 1.2 kJ/mol (1.4%) on average, and by at most 4. The forces leave out the grid's response. Adding it, on a finer grid, moved 34 structures' free energies by 0.3 kJ/mol on average (0.4% of a typical barrier), and by at most 3.", "separate_reactants": {"about": "The zero of every level is the cluster alone at 1 mol/L, and the etchant together with its waters at 1 mol/L, each in the continuum. That leaves out the coming together of HF and HF from a dilute bath, whose free energy is +4 kJ/mol by ωB97M-V at 1 mol/L, from three waters round each.", "cluster": {"centre": "Si3", "centre's_charge": 1.9, "centre's_neighbours": [{"atoms": "Si3–N2", "group": "NH(Si), which leaves", "length_ang": 1.697, "bond_order": 0.79, "charge": -1.2, "hydrogen_bonds_accepted": 0}, {"atoms": "Si3–O4", "group": "O(Si)", "length_ang": 1.627, "bond_order": 0.72, "charge": -1.01, "hydrogen_bonds_accepted": 0, "angle_from_the_leaving_atom": 106}, {"atoms": "Si3–O6", "group": "O(Si)", "length_ang": 1.635, "bond_order": 0.71, "charge": -1.01, "hydrogen_bonds_accepted": 0, "angle_from_the_leaving_atom": 114}, {"atoms": "Si3–O8", "group": "O(Si)", "length_ang": 1.626, "bond_order": 0.73, "charge": -1.01, "hydrogen_bonds_accepted": 0, "angle_from_the_leaving_atom": 112}], "highest_filled_eV": -9.997, "lowest_empty_eV": 0.778}, "etchant_with_its_waters": {"molecules": "2 HF + 3 H₂O", "highest_filled_eV": -11.835}}, "mechanism": "associative: the centre takes a new group, and the bond breaks afterwards", "lowest_path_found": [{"point": "the reactants' complex", "molecules": "Si₅H₁₃NO₃ + 2 HF + 3 H₂O", "free_energy_at_25_C_kJ_per_mol": {"ωB97M-V": 32.9, "PBE0-D3(BJ)": 29.7, "r²SCAN-D4": 28.2, "LC-ωPBE-D3(BJ)": 32.6, "ωB97M-V in C-PCM": 38.3}, "energy_without_thermal_terms_by_ωB97M-V_kJ_per_mol": -29.4, "centre": "Si3", "centre's_charge": 1.88, "centre's_neighbours": [{"atoms": "Si3–N8", "group": "NH(Si), which leaves", "length_ang": 1.689, "bond_order": 0.81, "charge": -1.2, "hydrogen_bonds_accepted": 0}, {"atoms": "Si3–O2", "group": "O(Si)", "length_ang": 1.62, "bond_order": 0.73, "charge": -1.0, "hydrogen_bonds_accepted": 0, "angle_from_the_leaving_atom": 107}, {"atoms": "Si3–O4", "group": "O(Si)", "length_ang": 1.644, "bond_order": 0.69, "charge": -1.0, "hydrogen_bonds_accepted": 1, "angle_from_the_leaving_atom": 114}, {"atoms": "Si3–O6", "group": "O(Si)", "length_ang": 1.637, "bond_order": 0.72, "charge": -1.0, "hydrogen_bonds_accepted": 1, "angle_from_the_leaving_atom": 112}]}, {"point": "saddle 1", "what": "Between the two ends of its descents, Si3–F11 forms.", "unstable_mode_per_cm": "99i", "that_mode_mostly_changes": ["Si3–F11"], "free_energy_at_25_C_kJ_per_mol": {"ωB97M-V": 46.5, "PBE0-D3(BJ)": 56.6, "r²SCAN-D4": 48.0, "LC-ωPBE-D3(BJ)": 49.0, "ωB97M-V in C-PCM": 52.8}, "energy_without_thermal_terms_by_ωB97M-V_kJ_per_mol": -26.3, "centre": "Si3", "centre's_charge": 1.9, "centre's_neighbours": [{"atoms": "Si3–N8", "group": "NH₂(Si), which leaves", "length_ang": 1.838, "bond_order": 0.54, "charge": -0.96, "hydrogen_bonds_accepted": 0}, {"atoms": "Si3–O2", "group": "O(Si)", "length_ang": 1.61, "bond_order": 0.76, "charge": -1.0, "hydrogen_bonds_accepted": 0, "angle_from_the_leaving_atom": 100}, {"atoms": "Si3–O4", "group": "O(Si)", "length_ang": 1.608, "bond_order": 0.77, "charge": -1.0, "hydrogen_bonds_accepted": 0, "angle_from_the_leaving_atom": 100}, {"atoms": "Si3–O6", "group": "O(Si)", "length_ang": 1.607, "bond_order": 0.75, "charge": -1.0, "hydrogen_bonds_accepted": 0, "angle_from_the_leaving_atom": 99}, {"atoms": "Si3–F11", "group": "F", "length_ang": 2.453, "bond_order": 0.12, "charge": -0.6, "hydrogen_bonds_accepted": 1, "angle_from_the_leaving_atom": 178}]}, {"point": "intermediate 1", "what": "an adduct", "molecules": "Si₅H₁₄NO₃F + HF + 3 H₂O", "free_energy_at_25_C_kJ_per_mol": {"ωB97M-V": 1.5, "PBE0-D3(BJ)": 10.3, "r²SCAN-D4": 2.6, "LC-ωPBE-D3(BJ)": 6.2, "ωB97M-V in C-PCM": 8.5}, "energy_without_thermal_terms_by_ωB97M-V_kJ_per_mol": -79.2, "centre": "Si3", "centre's_charge": 1.88, "centre's_neighbours": [{"atoms": "Si3–N8", "group": "NH₂(Si), which leaves", "length_ang": 1.964, "bond_order": 0.43, "charge": -0.94, "hydrogen_bonds_accepted": 0}, {"atoms": "Si3–O2", "group": "O(Si)", "length_ang": 1.675, "bond_order": 0.65, "charge": -1.0, "hydrogen_bonds_accepted": 1, "angle_from_the_leaving_atom": 88}, {"atoms": "Si3–O4", "group": "O(Si)", "length_ang": 1.653, "bond_order": 0.7, "charge": -1.01, "hydrogen_bonds_accepted": 0, "angle_from_the_leaving_atom": 88}, {"atoms": "Si3–O6", "group": "O(Si)", "length_ang": 1.649, "bond_order": 0.71, "charge": -1.01, "hydrogen_bonds_accepted": 0, "angle_from_the_leaving_atom": 89}, {"atoms": "Si3–F11", "group": "F", "length_ang": 1.723, "bond_order": 0.49, "charge": -0.61, "hydrogen_bonds_accepted": 0, "angle_from_the_leaving_atom": 179}], "imaginary_modes_counted_as_real_per_cm": ["20i"]}, {"point": "saddle 2", "what": "Between the two ends of its descents, Si3–N8 breaks.", "unstable_mode_per_cm": "165i", "that_mode_mostly_changes": ["Si3–N8"], "free_energy_at_25_C_kJ_per_mol": {"ωB97M-V": 17.0, "PBE0-D3(BJ)": 26.3, "r²SCAN-D4": 19.8, "LC-ωPBE-D3(BJ)": 22.9, "ωB97M-V in C-PCM": 23.6}, "energy_without_thermal_terms_by_ωB97M-V_kJ_per_mol": -57.7, "centre": "Si3", "centre's_charge": 1.94, "centre's_neighbours": [{"atoms": "Si3–N8", "group": "NH₂(Si), which leaves", "length_ang": 2.488, "bond_order": 0.18, "charge": -0.98, "hydrogen_bonds_accepted": 0}, {"atoms": "Si3–O2", "group": "O(Si)", "length_ang": 1.608, "bond_order": 0.75, "charge": -1.0, "hydrogen_bonds_accepted": 0, "angle_from_the_leaving_atom": 83}, {"atoms": "Si3–O4", "group": "O(Si)", "length_ang": 1.64, "bond_order": 0.7, "charge": -1.0, "hydrogen_bonds_accepted": 1, "angle_from_the_leaving_atom": 81}, {"atoms": "Si3–O6", "group": "O(Si)", "length_ang": 1.606, "bond_order": 0.76, "charge": -1.0, "hydrogen_bonds_accepted": 0, "angle_from_the_leaving_atom": 82}, {"atoms": "Si3–F11", "group": "F", "length_ang": 1.664, "bond_order": 0.55, "charge": -0.58, "hydrogen_bonds_accepted": 1, "angle_from_the_leaving_atom": 178}]}, {"point": "the products' complex", "molecules": "Si₄H₉O₃F₂⁻ + SiH₆N⁺ + 3 H₂O", "free_energy_at_25_C_kJ_per_mol": {"ωB97M-V": -44.6, "PBE0-D3(BJ)": -27.5, "r²SCAN-D4": -44.4, "LC-ωPBE-D3(BJ)": -31.8, "ωB97M-V in C-PCM": -37.0}, "energy_without_thermal_terms_by_ωB97M-V_kJ_per_mol": -131.5, "centre": "Si3", "centre's_charge": 1.92, "centre's_neighbours": [{"atoms": "Si3–N8", "group": "NH₃(Si), which leaves", "length_ang": 3.681, "bond_order": 0, "charge": -0.79, "hydrogen_bonds_accepted": 0}, {"atoms": "Si3–O2", "group": "O(Si)", "length_ang": 1.655, "bond_order": 0.7, "charge": -1.01, "hydrogen_bonds_accepted": 0}, {"atoms": "Si3–O4", "group": "O(Si)", "length_ang": 1.67, "bond_order": 0.67, "charge": -1.0, "hydrogen_bonds_accepted": 1}, {"atoms": "Si3–O6", "group": "O(Si)", "length_ang": 1.673, "bond_order": 0.66, "charge": -1.0, "hydrogen_bonds_accepted": 1}, {"atoms": "Si3–F10", "group": "F", "length_ang": 1.75, "bond_order": 0.44, "charge": -0.6, "hydrogen_bonds_accepted": 1}, {"atoms": "Si3–F11", "group": "F", "length_ang": 1.718, "bond_order": 0.48, "charge": -0.62, "hydrogen_bonds_accepted": 0}]}], "barrier": {"at_25_C_kJ_per_mol": {"ωB97M-V": 46.5, "PBE0-D3(BJ)": 56.6, "r²SCAN-D4": 48.0, "LC-ωPBE-D3(BJ)": 49.0, "ωB97M-V in C-PCM": 52.8}, "range_over_the_methods_kJ_per_mol": 10.1, "that_range_as_percent_of_ωB97M-V's_barrier": 22, "by_ωB97M-V_it_runs": "from the separate reactants to saddle 1", "its_parts_by_ωB97M-V_kJ_per_mol": {"energy_in_a_vacuum": 1.1, "the_continuum": -27.4, "zero_point_energy": 12.4, "thermal_enthalpy": -0.9, "minus_T_times_entropy": 61.4}, "the_same_rise_by_the_structures'_B3LYP-D4_kJ_per_mol": 50.6}, "rates": [{"celsius": 25, "barrier_by_ωB97M-V_kJ_per_mol": 46.5, "log10_of_the_rate_per_second_with_1_mol_per_L_of_etchant_with_its_parts_together": {"ωB97M-V": 4.6, "PBE0-D3(BJ)": 2.9, "r²SCAN-D4": 4.4, "LC-ωPBE-D3(BJ)": 4.2, "ωB97M-V in C-PCM": 3.5}}, {"celsius": 80, "barrier_by_ωB97M-V_kJ_per_mol": 57.5, "log10_of_the_rate_per_second_with_1_mol_per_L_of_etchant_with_its_parts_together": {"ωB97M-V": 4.4, "PBE0-D3(BJ)": 2.9, "r²SCAN-D4": 4.1, "LC-ωPBE-D3(BJ)": 4.0, "ωB97M-V in C-PCM": 3.4}}], "net_reaction": {"about": "That bond's reaction with the neutral reagent, between separate molecules in the continuum with no explicit water, each at 1 mol/L but for water, which is pure. Against eight measured equilibria, ωB97M-V's net reactions are 28 kJ/mol (109%) too favourable for the four in which HF replaces a borate's OH, and 6 (47%) off on average for the rest. Against the NBS tables (Wagman et al., J. Phys. Chem. Ref. Data 11, Suppl. 2, 1982), ωB97M-V in SMD hydrates a lone HF 14 kJ/mol (43%) too weakly, and a water 4 kJ/mol (16%) too strongly, which by itself makes the side with HF too high.", "smiles": "F + [SiH3]N[Si](O[SiH3])(O[SiH3])O[SiH3] >> F[Si](O[SiH3])(O[SiH3])O[SiH3] + N[SiH3]", "free_energy_at_25_C_kJ_per_mol": {"ωB97M-V": -66.6, "PBE0-D3(BJ)": -61.6, "r²SCAN-D4": -71.6, "LC-ωPBE-D3(BJ)": -59.2, "CCSD(T)": -68.1, "ωB97M-V in C-PCM": -69.0}, "energy_without_thermal_terms_by_ωB97M-V_kJ_per_mol": -57.2}, "other_saddles_or_held_points": {"about": "These are the structures' own B3LYP-D4 energies, with no thermal terms, above the reactants' complex. None is on the paths above.", "list": [{"between": ["the products' complex", "an adduct"], "is_a_saddle": true, "energy_kJ_per_mol": 4.0, "changing_bonds_ang": ["Si–N 3.30"]}, {"between": ["intermediate 1", "an adduct"], "is_a_saddle": true, "energy_kJ_per_mol": 18.5, "changing_bonds_ang": ["Si–F 2.40", "F–H 1.10", "O–H 1.25"]}, {"between": ["intermediate 1", "an adduct"], "is_a_saddle": true, "energy_kJ_per_mol": 24.6, "changing_bonds_ang": ["N–H 1.37", "O–H 1.16"]}, {"between": ["the reactants' complex", "an adduct"], "is_a_saddle": true, "energy_kJ_per_mol": 26.9, "changing_bonds_ang": ["Si–F 2.18", "F–H 1.30", "F–H 1.03", "O–H 1.41", "O–H 1.07"]}]}, "starts_in_the_search": 9058, "series": ["Si–NHSiH₃, with NH₂ or OSiH₃ on the centre, in which what changes is the number of OSiH₃ groups on the centre", "Si(OSiH₃)₃–NHSiH₃ with each etchant"], "structures_ang": {"the separate cluster": ["Si -1.515 -2.627 -0.269", "N -1.395 -1.097 0.542", "Si -0.470 0.241 0.056", "O 0.039 -0.096 -1.452", "Si 1.338 -0.160 -2.464", "O 0.831 0.514 1.007", "Si 1.923 -0.288 1.950", "O -1.337 1.615 0.076", "Si -1.200 3.212 0.478", "H -2.203 -3.566 0.648", "H -2.288 -2.540 -1.535", "H -0.168 -3.153 -0.604", "H -1.940 -1.002 1.400", "H 2.587 -0.250 -1.671", "H 1.365 1.059 -3.306", "H 1.194 -1.359 -3.321", "H 3.128 0.563 2.068", "H 1.342 -0.527 3.292", "H 2.277 -1.586 1.326", "H -1.020 3.349 1.943", "H -0.039 3.812 -0.222", "H -2.448 3.885 0.057"], "the reactants' complex": ["Si -3.076 2.387 -1.049", "O -2.191 1.113 -0.489", "Si -0.779 0.384 -0.178", "O -0.774 -0.052 1.407", "Si -1.946 -0.393 2.539", "O 0.478 1.420 -0.340", "Si 0.980 2.820 0.412", "N -0.648 -0.923 -1.239", "Si -1.816 -1.410 -2.429", "F 2.161 -2.258 -1.643", "F 3.584 0.353 1.104", "O 1.689 -3.184 0.894", "O 1.838 -0.854 2.179", "O 2.786 0.045 -1.424", "H -3.505 3.218 0.098", "H -2.250 3.196 -1.976", "H -4.258 1.848 -1.758", "H -1.255 -0.984 3.704", "H -2.922 -1.351 1.969", "H -2.636 0.859 2.926", "H 1.236 2.556 1.846", "H 2.213 3.261 -0.270", "H -0.087 3.840 0.274", "H 0.201 -1.492 -1.204", "H -1.217 -2.522 -3.204", "H -2.151 -0.290 -3.344", "H -3.083 -1.873 -1.809", "H 2.798 -0.166 1.589", "H 3.209 0.148 -0.537", "H 1.898 -2.943 -0.034", "H 2.356 -3.841 1.145", "H 1.804 -1.756 1.746", "H 0.962 -0.457 1.994", "H 2.445 -1.259 -1.558", "H 1.956 0.557 -1.340"], "saddle 1": ["Si 0.940 3.680 -0.279", "O 0.738 2.269 0.565", "Si 0.413 0.700 0.405", "O 1.635 -0.283 0.053", "Si 2.977 -0.413 -0.910", "O -1.034 0.315 -0.177", "Si -2.390 0.587 -1.083", "N 0.146 0.253 2.167", "Si -1.490 0.632 2.878", "F -0.126 -0.236 -3.294", "F 0.838 1.322 -1.929", "O -1.273 -3.116 0.324", "O 0.364 -2.491 2.384", "O -0.066 -2.628 -2.067", "H 2.213 3.670 -1.029", "H -0.209 3.924 -1.177", "H 0.990 4.749 0.747", "H 3.658 0.896 -1.024", "H 3.872 -1.374 -0.222", "H 2.629 -0.943 -2.243", "H -3.474 0.967 -0.147", "H -2.164 1.684 -2.046", "H -2.753 -0.666 -1.776", "H 0.305 -0.793 2.272", "H -2.391 -0.442 2.427", "H -1.891 1.957 2.371", "H -1.314 0.632 4.343", "H -0.882 -2.874 -0.554", "H 0.343 0.524 -2.654", "H -0.112 -1.757 -2.525", "H -2.075 -2.580 0.404", "H 1.254 -2.811 2.171", "H -0.204 -2.762 1.614", "H -0.355 -3.276 -2.727", "H 0.887 0.686 2.736"], "intermediate 1": ["Si -0.149 -1.397 2.845", "O -0.092 -0.948 1.243", "Si -1.097 0.053 0.352", "O -2.660 -0.403 0.073", "Si -4.116 -0.132 0.800", "O -0.462 1.390 -0.376", "Si -0.407 2.996 0.010", "N -0.598 -0.989 -1.236", "Si -0.547 -2.780 -1.039", "F 3.160 1.704 0.716", "F -1.540 0.932 1.766", "O 2.084 -0.333 -2.251", "O 2.890 2.258 -1.990", "O 2.578 -0.605 0.378", "H -1.538 -1.733 3.230", "H 0.379 -0.322 3.715", "H 0.712 -2.596 2.964", "H -5.135 -0.843 -0.007", "H -4.436 1.315 0.825", "H -4.130 -0.667 2.182", "H 0.234 3.691 -1.129", "H 0.386 3.228 1.239", "H -1.776 3.535 0.197", "H -1.262 -0.730 -1.975", "H 0.806 -3.137 -0.576", "H -0.814 -3.380 -2.366", "H -1.586 -3.189 -0.075", "H 1.678 -0.777 0.728", "H 0.323 -0.672 -1.592", "H 2.403 0.604 -2.304", "H 3.051 2.201 -1.025", "H 3.750 2.484 -2.376", "H 2.549 -0.823 -2.946", "H 2.899 0.710 0.610", "H 2.467 -0.644 -0.609"], "saddle 2": ["Si -2.568 -2.347 1.779", "O -1.175 -1.521 1.516", "Si -0.129 -0.458 0.914", "O -0.701 0.962 0.327", "Si -1.456 2.293 0.992", "O 1.252 -0.976 0.279", "Si 2.321 -2.043 -0.366", "N -1.047 -1.265 -1.253", "Si -2.548 -0.468 -1.687", "F 1.121 -0.338 -3.190", "F 0.463 0.127 2.355", "O 3.264 1.965 -0.442", "O 1.019 1.677 -1.865", "O 2.510 2.052 2.197", "H -3.609 -1.420 2.278", "H -2.295 -3.398 2.786", "H -3.022 -2.973 0.514", "H -2.209 2.945 -0.099", "H -0.437 3.218 1.538", "H -2.371 1.846 2.066", "H 1.641 -2.923 -1.343", "H 2.894 -2.868 0.724", "H 3.397 -1.271 -1.028", "H -1.120 -2.280 -1.152", "H -2.210 0.826 -2.319", "H -3.352 -0.239 -0.462", "H -3.365 -1.279 -2.627", "H 1.101 0.523 -2.640", "H 1.809 1.389 2.344", "H 3.831 1.185 -0.545", "H 3.008 1.975 0.515", "H 0.342 1.485 -1.186", "H -0.307 -1.091 -1.942", "H 2.079 2.904 2.370", "H 1.869 1.786 -1.348"], "the products' complex": ["Si 2.414 0.545 2.604", "O 2.363 -0.467 1.304", "Si 1.388 -0.647 -0.020", "O 0.147 -1.764 -0.039", "Si 0.137 -3.412 -0.202", "O 1.576 0.352 -1.348", "Si 2.597 0.258 -2.653", "N -0.837 1.845 -1.566", "Si -1.076 2.980 -0.151", "F 0.262 0.520 0.637", "F 2.480 -1.794 -0.685", "O -2.189 -0.558 -1.248", "O -1.664 -0.160 2.481", "O -3.891 -0.189 0.885", "H 1.270 0.311 3.517", "H 2.422 1.965 2.179", "H 3.674 0.251 3.328", "H 1.074 -4.043 0.757", "H 0.480 -3.823 -1.584", "H -1.246 -3.849 0.103", "H 2.306 -0.932 -3.485", "H 2.340 1.481 -3.451", "H 4.014 0.242 -2.221", "H 0.121 1.435 -1.563", "H -1.832 4.120 -0.708", "H -1.862 2.267 0.866", "H 0.260 3.395 0.307", "H -4.437 -0.962 1.089", "H -1.471 0.999 -1.512", "H -0.986 2.294 -2.478", "H -0.961 0.050 1.832", "H -1.426 -1.033 2.828", "H -2.863 -0.453 -0.534", "H -3.147 -0.218 1.538", "H -1.438 -1.005 -0.807"]}, "run_times": ["search by a learned potential (OrbMol-v2) plus a model of solvation (35 atoms): 1,157 s on 32 vCPUs (AMD EPYC).", "convergence of saddles, with the descents to their ends, by B3LYP-D4 in C-PCM water, in PySCF, 6 runs (35 atoms): 864 to 2,562 s each on 16 vCPUs (AMD EPYC, Intel Xeon).", "relaxation of the lowest candidates by B3LYP-D4 in C-PCM water, in PySCF, 3 runs (35 atoms): 703 to 877 s each on 16 vCPUs (AMD EPYC, Intel Xeon).", "vibrations by B3LYP-D4 in C-PCM water, in PySCF, 5 runs (35 atoms): 1,394 to 2,058 s each on 32 vCPUs (AMD EPYC, Intel Xeon).", "def2-TZVPD single points in PySCF, in four functionals in SMD water, and in ωB97M-V also in C-PCM and a vacuum, 9 runs (35 atoms): 1,000 to 1,702 s each on 8 vCPUs (AMD EPYC, Intel Xeon).", "search by a learned potential (OrbMol-v2) plus a model of solvation, 3 runs (13 to 22 atoms): 159 to 442 s each on 16 vCPUs (AMD EPYC).", "relaxation of the lowest candidates by B3LYP-D4 in C-PCM water, in PySCF, 2 runs (17 to 22 atoms): 213 to 299 s each on 8 vCPUs (AMD EPYC).", "vibrations by B3LYP-D4 in C-PCM water, in PySCF, 2 runs (17 to 22 atoms): 227 to 541 s each on 16 vCPUs (AMD EPYC).", "relaxation of the lowest candidates by B3LYP-D4 in C-PCM water, in PySCF, 3 runs (2 to 13 atoms): 12 to 132 s each on 4 vCPUs (AMD EPYC).", "vibrations by B3LYP-D4 in C-PCM water, in PySCF, 3 runs (2 to 13 atoms): 7 to 175 s each on 4 vCPUs (AMD EPYC).", "search by a learned potential (OrbMol-v2) plus a model of solvation, 2 runs (2 to 7 atoms): 11 to 22 s each on 4 vCPUs (AMD EPYC).", "def2-TZVPD single points in PySCF, in four functionals in SMD water, and in ωB97M-V also in C-PCM and a vacuum, 5 runs (2 to 22 atoms): 11 to 565 s each on 4 vCPUs (AMD EPYC, Intel Xeon)."]}